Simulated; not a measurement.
{"formula": "Sr2ScRhO6", "space_group": "Fm-3m", "property": "magnetocrystalline anisotropy and orbital moments", "method": {"name": "r²SCAN with spin–orbit coupling, by second variation with a local stand-in for r²SCAN's exchange–correlation kernel in the spins' response", "program": "dft", "known_error": "On 20 ferromagnetic metals in our tests, given their measured structures and orders, it had the measured easy direction for 15 and the anisotropy constant within a factor of two for 10, but another order can reverse its sign."}, "notes": ["These values belong to the calculated collinear order, which may well not be the real one, and another order would have others.", "The finest k-mesh has 343 points, with 79 empty bands and a smearing of 0.1 eV.", "By its cubic symmetry the crystal has no anisotropy of second order.", "The remaining notes are on the crystal's structure and ground state.", "Without a U, r²SCAN can turn an insulating oxide or halide with moments into a metal.", "r²SCAN can give a metal moments that are too large, or that the real one lacks, and can choose the wrong order."], "caution": "The crystal's structure or ground state is in some doubt; see the notes after the results.", "values": {"anisotropy_constant_MJ_per_m3": null}, "structure": {"cell": {"a": 7.968}, "sites": [["Sr", "8c", 0.25, 0.25, 0.25], ["Sc", "4a", 0, 0, 0], ["Rh", "4b", 0.5, 0.5, 0.5], ["O", "24e", 0.2571, 0, 0]], "relaxed_in": "r²SCAN", "starting_structure": "a calculated one from the Alexandria database"}, "ground_state": {"method": "r²SCAN", "program": "dft", "energy_above_hull_meV_per_atom": 0, "magnetic_order": "ferromagnetic"}, "notes_on_the_results": {"notes": ["None of the figures below is given as a value, since it is an oxide or a halide that comes out as a metal, which is often false and then spoils the anisotropy.", "Spin–orbit coupling is added to the collinear state by second variation. In r²SCAN the spin moments within atomic spheres are Rh 0.91, O 0.13 μB. The net spin moment gives μ₀M = 0.18 T.", "Orbital moments within atomic spheres, in second variation, with the spins along a, and positive where parallel to the atom's spin: Rh 0.078; O 0.006 μB.", "The remaining notes are on the crystal's structure and ground state.", "The Rh ions lie on a symmetry axis and, by a rough count from the net moment, may have their d level partly filled. Uniform strains that split it led to no clearly lower state, but no run started from a Jahn–Teller distortion that alternates from ion to ion. So r²SCAN could have missed a gap that needs such a distortion, or an order of the orbitals or charges.", "The ground state leaves out spin–orbit coupling, which is strong on Rh, and can change or remove the moments, and with them the order and any gap."]}, "run_times": {"this_property": ["r²SCAN single point with force-theorem magnetic anisotropy (10 atoms, 7×7×7 k-mesh, spin-polarised): 22 s on 4 vCPUs (AMD EPYC)."]}}